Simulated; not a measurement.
{"formula": "Sc6VO12", "space_group": "R-3", "property": "relaxed structure and formation energy", "method": {"name": "r²SCAN", "program": "dft", "known_error": "On oxides and halides in our tests, it missed measured formation enthalpies by 0.07 eV per atom and volumes by 1% on average. Its competing phases and elements may have used one too. Put on one zero, their energies agreed within 0.13 meV per atom in nine of ten, but about one magnetic run in fifty ended in another state."}, "notes": ["A learned potential took the relaxation's first steps, and DFT finished it. No distortion of lower symmetry was looked for, except any that an order of spins or orbitals brings, so the crystal may be unstable against one.", "The hull is built from a list of measured and predicted phases of these elements, in the same method. Most of those were relaxed by a learned potential and then loosely by DFT, which in a few left the potential's cell as it was.", "In our tests the cohesive energies of 22 transition metals missed by 0.4 eV per atom on average, and a compound carries its elements' errors in proportion.", "The states at the Fermi level are averaged over about 0.1 eV.", "A label such as O1 counts that element's sites, in the structure's order.", "The formation energy is relative to hcp Sc (ferromagnetic in r²SCAN, unlike the real metal; the moments lower it by about 40 meV per atom), bcc V and O₂ molecules.", "Our list of phases has no other structure of this formula, so none was compared.", "Without a U, r²SCAN can turn an insulating oxide or halide with moments into a metal.", "r²SCAN can give a metal moments that are too large, or that the real one lacks, and can choose the wrong order."], "values": {"formation_energy_eV_per_atom": -3.43, "energy_above_hull_meV_per_atom": 100, "cohesive_energy_eV_per_atom": 6.74, "band_gap_eV": 0.0, "states_at_fermi_level_per_eV_per_atom": 0.43, "unenhanced_sommerfeld_coefficient_mJ_per_K2_per_mol_of_atoms": 1.02, "density_g_per_cm3": 4.06, "volume_Å3_per_atom": 11.03, "magnetic_order": "ferromagnetic", "kind_of_order_is_decided_in_this_method": true, "net_moment_μB_per_formula_unit": 0.99, "dimensions_of_bonding": 3, "is_polar": false, "nearest_neighbours_Å": {"V–O": 1.88, "Sc–O": 2.03}, "neighbours": {"Sc": "7 O (6 at 2.03 to 2.20 and 1 at 2.54 Å)", "V": "6 O at 1.88 Å [VO₆ octahedron, angles 86 to 94°]", "O1": "4 Sc at 2.03 to 2.16 Å", "O2": "1 V at 1.88 Å and 3 Sc (1 at 2.17, 1 at 2.20 and 1 at 2.54 Å)"}, "shortest_distances_of_other_pairs_Å": {"Sc–Sc": 3.31, "Sc–V": 3.36}, "lowest_mixture_of_other_formulas": [{"formula": "Sc2O3", "space_group": "Ia-3", "share_of_atoms": 0.658, "formation_energy_eV_per_atom": -3.857, "structure_is_from": "the Materials Project"}, {"formula": "ScVO4", "space_group": "I4_1/amd", "share_of_atoms": 0.316, "formation_energy_eV_per_atom": -3.138, "structure_is_from": "the Materials Project"}, {"formula": "O2", "space_group": "C2/m", "share_of_atoms": 0.026, "formation_energy_eV_per_atom": -0.028, "structure_is_from": "the Materials Project"}], "energy_above_that_mixture_meV_per_atom": 100}, "structure": {"cell": {"a": 9.141, "c": 8.687}, "sites": [["Sc", "18f", 0.04, 0.2554, 0.6435], ["V", "3a", 0, 0, 0], ["O", "18f", 0.0281, 0.2186, 0.3966], ["O", "18f", 0.0325, 0.1872, 0.8836]], "relaxed_in": "r²SCAN", "before_relaxation": {"source": "a calculated one from the Alexandria database", "space_group": "R-3", "cell": {"a": 9.23, "c": 8.766}, "sites": [["Sc", "18f", 0.0397, 0.2551, 0.6435], ["V", "3a", 0, 0, 0], ["O", "18f", 0.0281, 0.2181, 0.3965], ["O", "18f", 0.0312, 0.1881, 0.8833]]}}, "notes_on_the_results": {"notes": ["Its Fermi level lies about 0.2 eV below a gap of about 2.1 eV, with 1 hole between them for every 19 atoms."]}, "run_times": {"relaxation_and_ground_state": ["The learned potential PET-OMat, first guess at the structure, which DFT may not use (19 atoms): 10 s on 4 vCPUs (AMD EPYC).", "r²SCAN single point, 2 runs (19 atoms): 10 s (162 k-points, light settings) and 11 s (54 k-points, spin-polarised) on 4 vCPUs (AMD EPYC).", "r²SCAN single point, 6 runs: from 6 s (19 atoms, 162 k-points, spin-polarised, light settings) to 19 s (19 atoms, 8×8×8 k-mesh, spin-polarised) on 16 vCPUs (AMD EPYC), summing to 62 s.", "r²SCAN relaxation, 2 runs (19 atoms, 176 k-points): 7 s (4 steps) and 17 s (spin-polarised, 5 steps) on 16 vCPUs (AMD EPYC).", "r²SCAN single point (38 atoms, 80 k-points, spin-polarised, light settings): 60 s on 16 vCPUs (AMD EPYC).", "r²SCAN single point with band energies, 2 runs (19 atoms, 8×8×8 k-mesh, spin-polarised): 19 s (bands at 25 k-points) and 33 s (bands at 200 k-points) on 16 vCPUs (AMD EPYC).", "Together these used 55 vCPU-minutes."]}}